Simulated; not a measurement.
{"formula": "MnGa2S4", "space_group": "P-42m", "property": "refractive index and optical absorption", "method": {"name": "r²SCAN by independent particles, moved to HSE06's gap, without excitons, local fields, phonons or spin–orbit coupling", "program": "dft", "known_error": "We have no test on magnets, and in our tests on 54 other crystals with direct gaps over 1.2 eV, it missed the refractive index measured below the gap by 3% on average."}, "notes": ["In a magnet one shift for all transitions is crude, and those within an ion's own shell, which colour many such crystals, are missing.", "The onsets share the error of HSE06's gap. In our tests on eight chalcogenides of divalent manganese, HSE06 missed the measured gap by 0.3 eV on average, and was about 1 eV too narrow in the one oxide.", "The remaining notes are on the crystal's structure and ground state.", "r²SCAN can choose the wrong magnetic order, or give one to a crystal that really has none."], "caution": "The crystal's structure or ground state is in some doubt; see the notes after the results.", "values": {"refractive_index_at_long_wavelengths": 2.31, "electronic_permittivity": 5.32, "refractive_index_at_589_nm": 2.41, "refractive_index_at_589_nm_by_polarisation": {"across c": 2.39, "along c": 2.45}, "birefringence_at_long_wavelengths": 0.052, "birefringence_at_589_nm": 0.063, "abbe_number": null, "onset_of_direct_absorption_at_1_per_μm_eV": 2.82, "onset_above_band_gap_eV": 0.16, "onset_of_direct_absorption_at_10_per_μm_eV": 4.06, "direct_absorption_at_589_nm_per_μm": 0, "efficiency_of_an_ideal_solar_cell_0.5_μm_thick_by_direct_absorption_percent": 6.6}, "structure": {"cell": {"a": 5.189, "c": 5.627}, "sites": [["Mn", "1a", 0, 0, 0], ["Ga", "2f", 0.5, 0, 0.5], ["S", "4n", 0.2627, 0.2627, 0.2559]], "relaxed_in": "r²SCAN", "starting_structure": "a calculated one from the Alexandria database"}, "ground_state": {"method": "r²SCAN", "program": "dft", "energy_above_hull_meV_per_atom": 10, "magnetic_order": "antiferromagnetic"}, "notes_on_the_results": {"notes": ["Every transition is moved up by 0.86 eV, which makes the least direct gap 2.69 eV, as in HSE06. The band gap in HSE06 is 2.66 eV, and without phonons nothing is absorbed between the two.", "The transition across r²SCAN's least direct gap is allowed: its Kane energy 2|p|²/m is 1.13 eV, as a mean over polarisations (1.7 across c and 0.00 along c). That is summed over the 2 transitions within about 0.03 eV of the lowest.", "Some polarisation reaches 1 per μm at 2.75 eV, and at 3.11 eV all of them do, a spread of 0.36 eV. By axis, it is first reached at 2.75 eV across c and 3.11 eV along c.", "Up to 10 eV, the mean ε₂, smoothed by 0.1 eV, has a peak of 9.1 at 7.2 eV.", "The mean index rises by 0.0957 from 656 to 486 nm, for an Abbe number of 14.8, which doesn't count, since the crystal absorbs at or near those wavelengths.", "Sunlight (AM1.5G) offers 4.4 mA/cm² above the band gap of 2.66 eV, of which a film 500 nm thick on a mirror, with no reflection at its front, absorbs 3.0. With only the radiative loss of a perfect absorber with that gap, a film's efficiency would be 6.6%.", "The remaining notes are on the crystal's structure and ground state.", "The crystal lies 10 meV per atom above another structure of this formula, one from the Materials Project in space group I-4.", "Without a U, the gap in r²SCAN of a compound with moments on an open d shell can be several times too narrow."]}, "run_times": {"this_property": ["HSE06 single point with band energies (14 atoms, 36 k-points, bands at 2 k-points, spin-polarised): 34 s on 16 vCPUs (AMD EPYC).", "r²SCAN single point with independent-particle optics (14 atoms, 128 k-points, 133 bands, k·p interpolation between the k-points, spin-polarised): 2.4 min on 4 vCPUs (AMD EPYC).", "r²SCAN single point with independent-particle optics (14 atoms, 128 k-points, 1 k-point for the optics, 34 empty bands, spin-polarised): 52 s on 4 vCPUs (AMD EPYC).", "Together these used 22 vCPU-minutes."]}}